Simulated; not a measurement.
{"formula": "C12H12BN8O4PbRe", "space_group": "P-1", "property": "effective masses", "method": {"name": "r²SCAN+rVV10 without spin–orbit coupling or phonons, as the bare bands' conductivity masses, averaged over each edge's carriers at 300 K", "program": "The DFT code and BoltzTraP2 26.3.1"}, "notes": ["A carrier's mass is the harmonic mean over directions.", "The distance to the next band is the least at one k-point, among the states within 0.1 eV of the edge.", "A density-of-states mass gives the effective density of states at 300 K, and can lie under the conductivity mass where a band isn't parabolic.", "Spin–orbit coupling on its heavy atoms can change the masses markedly.", "Values are capped at 50 mₑ. A heavier mass is only rough, and the interpolation's noise can make it far too light.", "Coordinates of k are in the reciprocal axes of the conventional cell.", "The remaining notes are on the crystal's structure and ground state.", "The gap in r²SCAN+rVV10 is typically 20 to 30% too narrow, by our tests."], "caution": "Some of these results are doubtful; see the notes after them.", "values": {"electron_mass_mₑ": 44, "electron_masses_by_direction_mₑ": {"at 9° from a": 24, "at 15° from c": "over 50", "at 15° from the normal to the ac plane": "over 50"}, "electron_mass_within_layers_mₑ": 34, "electron_density_of_states_mass_mₑ": 14, "effective_density_of_conduction_states_at_300_K_per_cm3": 1.3e+21, "conduction_bottom_at": "zone-boundary point k = (0.5, 0, 0)", "distance_to_the_next_conduction_band_eV": 0.0, "hole_mass_mₑ": 6.4, "hole_masses_by_direction_mₑ": {"at 2° from a": 2.5, "at 13° from the normal to the ac plane": 15, "normal to the ab plane": "over 50"}, "hole_mass_within_layers_mₑ": 4.9, "hole_density_of_states_mass_mₑ": 6.3, "effective_density_of_valence_states_at_300_K_per_cm3": 4e+20, "valence_top_at": "zone-boundary point k = (0.5, 0, 0)", "distance_to_the_next_valence_band_eV": 0.09}, "structure": {"cell": {"a": 8.488, "b": 10.141, "c": 10.98, "alpha": 74.12, "beta": 78.43, "gamma": 70.21}, "sites": [["Pb", "2i", 0.092, 0.3564, 0.1509], ["Re", "2i", 0.4605, 0.4413, 0.8539], ["B", "2i", 0.2769, 0.0815, 0.6928], ["C", "2i", 0.0047, 0.7759, 0.1969], ["C", "2i", 0.0562, 0.7285, 0.0862], ["C", "2i", 0.1133, 0.8951, 0.7698], ["C", "2i", 0.1617, 0.1978, 0.4736], ["C", "2i", 0.2066, 0.7675, 0.6274], ["C", "2i", 0.2103, 0.1593, 0.9105], ["C", "2i", 0.2111, 0.4013, 0.4239], ["C", "2i", 0.2778, 0.3273, 0.5351], ["C", "2i", 0.2877, 0.8699, 0.5963], ["C", "2i", 0.2984, 0.9909, 0.2203], ["C", "2i", 0.4371, 0.8964, 0.2734], ["C", "2i", 0.4577, 0.1145, 0.2278], ["O", "2i", 0.2463, 0.4986, 0.9088], ["O", "2i", 0.4317, 0.4457, 0.1335], ["O", "2i", 0.4805, 0.4385, 0.6949], ["O", "2i", 0.4484, 0.7314, 0.0657], ["N", "2i", 0.0802, 0.2308, 0.9803], ["N", "2i", 0.0964, 0.7852, 0.7364], ["N", "2i", 0.1377, 0.3196, 0.3863], ["N", "2i", 0.1656, 0.152, 0.8015], ["N", "2i", 0.2254, 0.9523, 0.6866], ["N", "2i", 0.2476, 0.1955, 0.5664], ["N", "2i", 0.312, 0.1275, 0.1926], ["N", "2i", 0.4612, 0.0244, 0.7215], ["H", "2i", 0.0494, 0.9334, 0.8542], ["H", "2i", 0.0726, 0.7651, 0.2741], ["H", "2i", 0.1201, 0.1091, 0.4717], ["H", "2i", 0.1802, 0.6696, 0.0495], ["H", "2i", 0.1942, 0.9682, 0.1978], ["H", "2i", 0.2132, 0.5065, 0.3687], ["H", "2i", 0.2212, 0.6828, 0.5806], ["H", "2i", 0.3374, 0.1135, 0.9356], ["H", "2i", 0.3405, 0.3591, 0.5933], ["H", "2i", 0.383, 0.8909, 0.5192], ["H", "2i", 0.4713, 0.7812, 0.3047], ["H", "2i", 0.5055, 0.2035, 0.2169]], "relaxed_in": "r²SCAN+rVV10", "starting_structure": "a measured one from the Crystallography Open Database"}, "ground_state": {"method": "r²SCAN+rVV10", "program": "dft", "energy_above_hull_meV_per_atom": 177, "magnetic_order": "none"}, "notes_on_the_results": {"notes": ["Electrons, whose edge lies at the zone-boundary point k = (0.5, 0, 0): 24.2 mₑ at 9° from a, 56 at 15° from c and 110 at 15° from the normal to the ac plane, with a harmonic mean of 44.1. Within the layers the mass runs from 24.2 mₑ at 9° from a to 58 at 3° from c, with a harmonic mean of 34.2, or 32.6 with the heavier counted as 50. Their density-of-states mass, with all bands and valleys, is 13.7 mₑ. At the edge's own wavevector, the next band lies 0.07 eV higher. Among the states within 0.1 eV of the edge, that vertical distance falls to zero.", "Holes, whose edge lies at the zone-boundary point k = (0.5, 0, 0): 2.51 mₑ at 2° from a, 15.2 at 13° from the normal to the ac plane and 180 normal to the ab plane, with a harmonic mean of 6.38. Within the layers the mass runs from 2.51 mₑ along a to 120 at 11° from c, with a harmonic mean of 4.91, or 4.78 with the heavier counted as 50. Their density-of-states mass, with all bands and valleys, is 6.31 mₑ. At the edge's own wavevector, the next band lies 0.25 eV lower. Among the states within 0.1 eV of the edge, that vertical distance falls to about 0.09 eV."], "on_the_method": {"known_error": "We have no test on bands as narrow as its electrons' and holes', whose masses depend strongly on the functional, and whose real carriers often hop as small polarons."}}, "run_times": {"this_property": ["r²SCAN+rVV10 single point with band energies, 5 runs (78 atoms, 12 k-points): from 8 s (bands at 1 k-point) to 2.0 min (bands at 320 k-points) on 16 vCPUs (AMD EPYC), summing to 5.6 min.", "BoltzTraP2, band interpolation and Boltzmann transport (78 atoms, 10 bands, 225 irreducible k-points): 3 s on 4 vCPUs (AMD EPYC).", "Together these used 90 vCPU-minutes."]}}